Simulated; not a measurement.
{"material": "amorphous Hf₀.₈Si₀.₂O₂ on monolayer WSe₂", "family": "amorphous insulators on monolayer channels", "design": {"channel": "WSe2", "host": "Hf", "guest": "Si", "share": 0.2, "nitrogen": 0}, "what": "one periodic stack of amorphous Hf₀.₈Si₀.₂O₂ and monolayer WSe₂, with two interfaces", "formula": "Hf32W12H8O84Se24Si8", "method": "A stack is periodic, with one perfect trigonal prismatic sheet of 12 formula units between the two faces of a film of the insulator. The film was melted and quenched alone by the learned potential PET-MAD, with every mass set to 25 u, and four hydrogens on each face, which extra anions balance (two H₂O in an oxide). Restraints kept it within 21 Å, the anions apart, and each hydrogen on an anion near its face. That potential, with D3's dispersion, laid the sheet on the film and set the stack's height. Then r²SCAN+rVV10 relaxed its atoms for up to about eight steps at Γ, and r²SCAN at one other k-point lined up the sheet and the film's middle by the potentials at their atoms. The insulator's edges are medians over 6 cells of the glass alone, which PET-MAD quenched and r²SCAN relaxed. They are from PBE0 with 1/ε∞ of exact exchange, in one snapshot of PET-MAD's zero-point and 300 K vibrations. The sheet is cut from the 2H crystal, as r²SCAN+rVV10 relaxes that. Its edges are the free sheet's in HSE06, each moved as spin–orbit coupling moves r²SCAN's. The code is our DFT code, but for the crystal, the spin–orbit shifts and the glass's ε∞, which are VASP's.", "check_against_measurements": {"summary": "This method failed its check, against 20 barriers for holes by photoemission on MoS₂ and WS₂ of one or more layers. A change of insulator was 1.31 eV off (root mean square), where 0.5 was allowed and predicting no change gives 1.28. The values were 1.0 eV off, and the worst, one each of TiO₂ and ZnO, 2.5 eV. Three changes of channel on silica were 0.95 eV off, against 0.57. Six conduction edges by internal photoemission were from 0.4 eV too low to 1.4 eV too high. These figures are from before hydrogen was tethered to the anions in the melt. The channel's gap, which the barrier for electrons subtracts, is unchecked, as are the density, the permittivity and the bonds.", "properties": {}}, "caveats": ["The barriers rest on the dipoles of the film's faces, which the potential and the assumed amount of hydrogen set, and the standard errors leave that out. The potential feels no long-range field, and nothing keeps a film unpolarised. So a stack's barriers are for the film's middle, between faces whose own can differ by 2 eV. An insulator that is grown on a sheet may meet it quite differently, and its screening of the sheet's gap isn't included.", "A stack has a gap if r²SCAN gives it over 0.3 eV at its one k-point. The others are averaged in, and the mean is unsound if they are the majority.", "By our own rule, a cell is partly crystallised if its cations' strongest Bragg peak is over half a perfect crystal's. Glassy ones have 0.15 to 0.4 of it, and some lie between.", "The hybrid's gaps of these glasses can miss those of real films by about 2 eV either way. Silica's is 9.9 eV against a measured 8.9 (Afanas'ev and Stesmans, 2000).", "The quick quench leaves defects in some films, such as molecules of water, or silicon with under four anions."], "this_stack": {"electron_barrier_ev": 1.474, "hole_barrier_ev": 3.36, "r2scan_gap_at_one_k_point_ev": 2.296}, "mean_of_all_stacks": {"electron_barrier_ev": 1.474, "hole_barrier_ev": 3.362, "percent_with_a_gap": 100.0}, "partly_crystallised": false, "strongest_bragg_peak_of_the_cations": 0.228, "closest_pair_across_without_hydrogen": {"atoms": "Se–O", "angstrom": 3.18}, "hydrogens_on_no_anion": 0, "oxygens_with_two_or_more_hydrogens": 1, "silicons_with_under_four_anions": 0, "quench_ps": 13.8, "structure_from_learned_potential": {"lattice_angstrom": [[11.424, 0.0, 0.0], [-5.712, 9.894, 0.0], [0.0, 0.0, 24.372]], "sites_fractional": [["W", 0.156, 0.6509, 0.0727], ["Se", 0.8215, 0.3161, 0.0051], ["Se", 0.8233, 0.3158, 0.1416], ["W", 0.3228, 0.9832, 0.0733], ["Se", 0.9883, 0.6489, 0.0048], ["Se", 0.9898, 0.6501, 0.1417], ["W", 0.157, 0.1498, 0.0724], ["Se", 0.8225, 0.8155, 0.0051], ["Se", 0.8226, 0.8165, 0.1414], ["W", 0.3234, 0.4837, 0.0726], ["Se", 0.9888, 0.1496, 0.0045], ["Se", 0.9891, 0.1484, 0.1397], ["W", 0.4888, 0.8163, 0.0734], ["Se", 0.1561, 0.4836, 0.0043], ["Se", 0.1572, 0.4849, 0.1398], ["W", 0.489, 0.3158, 0.0737], ["Se", 0.1565, 0.9824, 0.0047], ["Se", 0.1561, 0.9838, 0.1413], ["W", 0.656, 0.6494, 0.0735], ["Se", 0.3242, 0.317, 0.0044], ["Se", 0.3215, 0.3164, 0.1411], ["W", 0.8212, 0.982, 0.0728], ["Se", 0.4903, 0.6503, 0.0049], ["Se", 0.4892, 0.6496, 0.1413], ["W", 0.6554, 0.1493, 0.0737], ["Se", 0.3231, 0.8169, 0.0047], ["Se", 0.3224, 0.8166, 0.1416], ["W", 0.8227, 0.4828, 0.0737], ["Se", 0.4896, 0.1499, 0.0052], ["Se", 0.489, 0.1494, 0.142], ["W", 0.9897, 0.8163, 0.0732], ["Se", 0.6558, 0.4818, 0.006], ["Se", 0.6558, 0.483, 0.1419], ["W", 0.9891, 0.3169, 0.0724], ["Se", 0.6545, 0.9825, 0.0054], ["Se", 0.6559, 0.9826, 0.1417], ["Si", 0.6481, 0.5175, 0.8409], ["O", 0.6916, 0.9948, 0.7032], ["Hf", 0.1435, 0.3482, 0.4304], ["O", 0.7209, 0.6815, 0.5167], ["O", 0.5419, 0.0825, 0.8445], ["O", 0.6545, 0.6127, 0.8924], ["O", 0.6045, 0.7783, 0.6446], ["O", 0.558, 0.5649, 0.7017], ["O", 0.7568, 0.612, 0.7945], ["O", 0.6744, 0.3966, 0.8593], ["Si", 0.5134, 0.5676, 0.3042], ["Hf", 0.4467, 0.3814, 0.7423], ["Hf", 0.6058, 0.7921, 0.556], ["O", 0.147, 0.6947, 0.5103], ["Hf", 0.1406, 0.3336, 0.7548], ["O", 0.1683, 0.1803, 0.611], ["Hf", 0.6624, 0.2145, 0.4198], ["Hf", 0.8247, 0.7695, 0.3348], ["Hf", 0.7515, 0.5969, 0.7143], ["Hf", 0.9015, 0.4866, 0.6149], ["O", 0.4325, 0.2623, 0.6132], ["Hf", 0.7229, 0.2571, 0.8435], ["Hf", 0.3056, 0.0404, 0.4741], ["O", 0.6097, 0.3711, 0.4134], ["O", 0.1622, 0.1674, 0.3103], ["O", 0.3942, 0.7262, 0.6023], ["O", 0.2726, 0.3459, 0.4846], ["O", 0.959, 0.1857, 0.7724], ["Hf", 0.0723, 0.7791, 0.6823], ["O", 0.0518, 0.6186, 0.403], ["Hf", 0.4963, 0.8954, 0.6718], ["Hf", 0.275, 0.6948, 0.7733], ["Hf", 0.3977, 0.6707, 0.4332], ["Hf", 0.437, 0.3865, 0.4302], ["O", 0.3559, 0.9724, 0.5501], ["O", 0.0613, 0.3801, 0.3537], ["O", 0.3201, 0.8991, 0.306], ["O", 0.5043, 0.1386, 0.4757], ["O", 0.0461, 0.324, 0.2498], ["O", 0.4798, 0.6664, 0.3456], ["Hf", 0.0042, 0.5095, 0.4875], ["O", 0.7182, 0.1471, 0.4905], ["O", 0.3969, 0.1802, 0.7109], ["Si", 0.6717, 0.4357, 0.3529], ["Hf", 0.6635, 0.4959, 0.549], ["O", 0.9136, 0.5845, 0.6912], ["Hf", 0.4179, 0.5795, 0.6507], ["O", 0.0866, 0.6588, 0.6207], ["Hf", 0.1951, 0.3512, 0.3013], ["Hf", 0.2974, 0.0585, 0.6348], ["O", 0.5113, 0.5447, 0.5821], ["O", 0.6205, 0.9672, 0.5812], ["O", 0.106, 0.9103, 0.6092], ["O", 0.8807, 0.8002, 0.6952], ["O", 0.8099, 0.577, 0.3428], ["O", 0.0264, 0.1302, 0.4198], ["O", 0.9827, 0.317, 0.4713], ["O", 0.8476, 0.4002, 0.4275], ["O", 0.5788, 0.9233, 0.3244], ["Hf", 0.0305, 0.0051, 0.5631], ["Hf", 0.8013, 0.9108, 0.6649], ["O", 0.378, 0.4827, 0.2681], ["O", 0.5026, 0.5778, 0.4412], ["Hf", 0.8658, 0.1104, 0.4717], ["O", 0.7444, 0.2467, 0.7666], ["Si", 0.2672, 0.0937, 0.7538], ["O", 0.0632, 0.6222, 0.2984], ["Si", 0.8163, 0.8058, 0.4759], ["O", 0.7679, 0.1028, 0.8839], ["O", 0.8629, 0.5328, 0.5352], ["Hf", 0.6054, 0.2852, 0.6555], ["Hf", 0.9372, 0.4606, 0.3536], ["Si", 0.7453, 0.0309, 0.3321], ["O", 0.539, 0.4519, 0.3363], ["O", 0.0307, 0.864, 0.3322], ["O", 0.5124, 0.0843, 0.6382], ["O", 0.3091, 0.417, 0.7042], ["O", 0.1648, 0.9901, 0.708], ["O", 0.3599, 0.8096, 0.3903], ["O", 0.7685, 0.1123, 0.3907], ["O", 0.2305, 0.1108, 0.5274], ["O", 0.4973, 0.367, 0.5082], ["O", 0.6625, 0.6742, 0.2821], ["O", 0.1416, 0.7351, 0.7475], ["Si", 0.4473, 0.9356, 0.3459], ["Si", 0.4172, 0.9735, 0.8092], ["O", 0.1823, 0.9202, 0.4148], ["O", 0.2423, 0.2176, 0.7728], ["O", 0.9722, 0.1446, 0.5426], ["O", 0.5104, 0.0822, 0.3722], ["O", 0.9742, 0.8986, 0.4921], ["O", 0.1877, 0.5003, 0.7944], ["O", 0.3461, 0.8221, 0.8361], ["Hf", 0.8409, 0.1945, 0.7142], ["O", 0.2094, 0.5407, 0.4528], ["O", 0.9227, 0.1097, 0.654], ["O", 0.0007, 0.4124, 0.5697], ["O", 0.3877, 0.7009, 0.7083], ["O", 0.2546, 0.4337, 0.5996], ["O", 0.6606, 0.2974, 0.5706], ["Hf", 0.2551, 0.7701, 0.5755], ["O", 0.7254, 0.3329, 0.3338], ["O", 0.4464, 0.9389, 0.7468], ["O", 0.8286, 0.884, 0.5876], ["Hf", 0.0565, 0.2867, 0.6102], ["O", 0.7956, 0.3055, 0.6577], ["O", 0.9139, 0.3509, 0.8707], ["O", 0.7891, 0.13, 0.2798], ["O", 0.8018, 0.7579, 0.4133], ["Hf", 0.5738, 0.1029, 0.5503], ["O", 0.3065, 0.0275, 0.8031], ["O", 0.7145, 0.4985, 0.6285], ["O", 0.0442, 0.3535, 0.6877], ["O", 0.6253, 0.3885, 0.7254], ["O", 0.8207, 0.9429, 0.3336], ["O", 0.4948, 0.4514, 0.8163], ["O", 0.4699, 0.7742, 0.4993], ["O", 0.2962, 0.3988, 0.3755], ["O", 0.2915, 0.8768, 0.6531], ["O", 0.3022, 0.1728, 0.4152], ["Hf", 0.124, 0.0565, 0.376], ["Hf", 0.3341, 0.3283, 0.5614], ["Hf", 0.1593, 0.7854, 0.3562], ["O", 0.7467, 0.9022, 0.4848], ["H", 0.8837, 0.1965, 0.2721], ["H", 0.5245, 0.76, 0.3309], ["H", 0.0371, 0.294, 0.2122], ["H", 0.0709, 0.6274, 0.2591], ["H", 0.8612, 0.1352, 0.8753], ["H", 0.993, 0.4232, 0.8534], ["H", 0.7121, 0.009, 0.8729], ["H", 0.7423, 0.6672, 0.9083]]}, "structure_after_r2scan": {"lattice_angstrom": [[11.424, 0.0, 0.0], [-5.712, 9.894, 0.0], [0.0, 0.0, 24.372]], "sites_fractional": [["W", 0.1823, 0.6333, 0.0724], ["Se", 0.8471, 0.2981, 0.0046], ["Se", 0.847, 0.2982, 0.1416], ["W", 0.3484, 0.9655, 0.0729], ["Se", 0.0141, 0.6317, 0.0044], ["Se", 0.0156, 0.6323, 0.1415], ["W", 0.1819, 0.132, 0.0727], ["Se", 0.8483, 0.7987, 0.0048], ["Se", 0.8483, 0.7988, 0.1416], ["W", 0.3494, 0.4657, 0.0725], ["Se", 0.0146, 0.1322, 0.0044], ["Se", 0.0151, 0.1313, 0.1411], ["W", 0.5146, 0.7984, 0.0732], ["Se", 0.1818, 0.4656, 0.004], ["Se", 0.1844, 0.4681, 0.1401], ["W", 0.515, 0.2985, 0.0732], ["Se", 0.1818, 0.9653, 0.0042], ["Se", 0.1821, 0.9658, 0.1416], ["W", 0.6811, 0.6317, 0.0731], ["Se", 0.349, 0.2986, 0.0041], ["Se", 0.3479, 0.2987, 0.1415], ["W", 0.8477, 0.9653, 0.073], ["Se", 0.5152, 0.6326, 0.0044], ["Se", 0.5148, 0.6318, 0.1417], ["W", 0.6811, 0.1314, 0.0733], ["Se", 0.349, 0.7994, 0.004], ["Se", 0.3482, 0.799, 0.1416], ["W", 0.8478, 0.465, 0.0733], ["Se", 0.5154, 0.1324, 0.0044], ["Se", 0.5145, 0.1316, 0.1418], ["W", 0.0155, 0.7991, 0.0731], ["Se", 0.6815, 0.4648, 0.0048], ["Se", 0.6812, 0.4654, 0.142], ["W", 0.0147, 0.299, 0.0728], ["Se", 0.6808, 0.9649, 0.0046], ["Se", 0.6812, 0.9648, 0.1419], ["Si", 0.6454, 0.5191, 0.8411], ["O", 0.6855, 0.0003, 0.7044], ["Hf", 0.137, 0.3546, 0.431], ["O", 0.7137, 0.688, 0.5177], ["O", 0.5303, 0.0859, 0.847], ["O", 0.6525, 0.6113, 0.8936], ["O", 0.5974, 0.7842, 0.6449], ["O", 0.5518, 0.5702, 0.7021], ["O", 0.7523, 0.6169, 0.7945], ["O", 0.6712, 0.3971, 0.857], ["Si", 0.5049, 0.5723, 0.305], ["Hf", 0.4403, 0.3863, 0.7428], ["Hf", 0.5985, 0.7976, 0.5564], ["O", 0.1411, 0.7029, 0.5108], ["Hf", 0.1349, 0.342, 0.7554], ["O", 0.1622, 0.1857, 0.6116], ["Hf", 0.6553, 0.2202, 0.4206], ["Hf", 0.8176, 0.7755, 0.3352], ["Hf", 0.7451, 0.6023, 0.7145], ["Hf", 0.8967, 0.4935, 0.6147], ["O", 0.4267, 0.2675, 0.6141], ["Hf", 0.7149, 0.2538, 0.8423], ["Hf", 0.2998, 0.0447, 0.4746], ["O", 0.6046, 0.3789, 0.4149], ["O", 0.1557, 0.1737, 0.3124], ["O", 0.3874, 0.7297, 0.6016], ["O", 0.2648, 0.3506, 0.4858], ["O", 0.9524, 0.1912, 0.7717], ["Hf", 0.0655, 0.7843, 0.6826], ["O", 0.0466, 0.6234, 0.4027], ["Hf", 0.4905, 0.902, 0.6734], ["Hf", 0.2702, 0.703, 0.7741], ["Hf", 0.3906, 0.6773, 0.4339], ["Hf", 0.43, 0.3921, 0.4309], ["O", 0.3506, 0.9779, 0.5506], ["O", 0.0555, 0.3865, 0.3549], ["O", 0.3123, 0.9039, 0.3066], ["O", 0.4981, 0.1457, 0.4767], ["O", 0.0353, 0.3266, 0.2514], ["O", 0.4698, 0.6704, 0.3465], ["Hf", 0.9989, 0.517, 0.4868], ["O", 0.7124, 0.1545, 0.4914], ["O", 0.3887, 0.1836, 0.7118], ["Si", 0.6649, 0.4424, 0.3541], ["Hf", 0.657, 0.5016, 0.5498], ["O", 0.9071, 0.5904, 0.6912], ["Hf", 0.4116, 0.5851, 0.6517], ["O", 0.0811, 0.6657, 0.621], ["Hf", 0.1873, 0.3565, 0.3018], ["Hf", 0.2911, 0.065, 0.6358], ["O", 0.5047, 0.5475, 0.5832], ["O", 0.6146, 0.9729, 0.5822], ["O", 0.1, 0.9161, 0.6099], ["O", 0.8718, 0.8053, 0.6955], ["O", 0.8029, 0.5836, 0.344], ["O", 0.0199, 0.1366, 0.421], ["O", 0.9755, 0.3234, 0.4719], ["O", 0.842, 0.4069, 0.4274], ["O", 0.5714, 0.9296, 0.3253], ["Hf", 0.0247, 0.0109, 0.5635], ["Hf", 0.7935, 0.916, 0.6652], ["O", 0.3702, 0.4859, 0.269], ["O", 0.4935, 0.5827, 0.443], ["Hf", 0.8598, 0.1175, 0.4724], ["O", 0.7319, 0.2492, 0.7646], ["Si", 0.2585, 0.0987, 0.7547], ["O", 0.0533, 0.6278, 0.2983], ["Si", 0.8088, 0.8117, 0.4765], ["O", 0.7614, 0.0815, 0.8604], ["O", 0.8569, 0.5385, 0.5353], ["Hf", 0.6004, 0.2908, 0.6559], ["Hf", 0.9298, 0.4655, 0.3531], ["Si", 0.7377, 0.0367, 0.3328], ["O", 0.5312, 0.4577, 0.3382], ["O", 0.0228, 0.8701, 0.3334], ["O", 0.5077, 0.0901, 0.6392], ["O", 0.3024, 0.424, 0.7054], ["O", 0.1567, 0.995, 0.7088], ["O", 0.3537, 0.816, 0.3912], ["O", 0.7601, 0.1171, 0.3919], ["O", 0.2252, 0.1155, 0.5282], ["O", 0.4915, 0.3728, 0.5087], ["O", 0.6541, 0.6793, 0.2835], ["O", 0.1369, 0.7417, 0.7472], ["Si", 0.4397, 0.9414, 0.3465], ["Si", 0.4062, 0.9769, 0.8117], ["O", 0.1766, 0.9255, 0.4152], ["O", 0.2347, 0.2234, 0.7731], ["O", 0.966, 0.1503, 0.5433], ["O", 0.5019, 0.0876, 0.3736], ["O", 0.9673, 0.9037, 0.4926], ["O", 0.1814, 0.5082, 0.7943], ["O", 0.3324, 0.8255, 0.8385], ["Hf", 0.8344, 0.2004, 0.714], ["O", 0.2035, 0.5466, 0.4544], ["O", 0.9148, 0.1147, 0.6535], ["O", 0.9971, 0.4202, 0.5701], ["O", 0.381, 0.7075, 0.7083], ["O", 0.2487, 0.4387, 0.6008], ["O", 0.6532, 0.3027, 0.5709], ["Hf", 0.2495, 0.7762, 0.576], ["O", 0.7171, 0.3387, 0.3347], ["O", 0.4388, 0.9409, 0.7497], ["O", 0.8233, 0.8906, 0.5882], ["Hf", 0.0505, 0.2926, 0.6104], ["O", 0.7913, 0.312, 0.6569], ["O", 0.9021, 0.3429, 0.871], ["O", 0.7824, 0.1383, 0.2816], ["O", 0.7928, 0.7629, 0.4139], ["Hf", 0.5676, 0.1081, 0.5507], ["O", 0.2974, 0.0325, 0.8041], ["O", 0.7093, 0.5039, 0.6289], ["O", 0.0384, 0.3591, 0.688], ["O", 0.6181, 0.3941, 0.7253], ["O", 0.8133, 0.9488, 0.335], ["O", 0.4916, 0.4547, 0.8164], ["O", 0.4653, 0.7845, 0.499], ["O", 0.2891, 0.4051, 0.3763], ["O", 0.2866, 0.8834, 0.6535], ["O", 0.2951, 0.1784, 0.4167], ["Hf", 0.1166, 0.0618, 0.3772], ["Hf", 0.329, 0.3345, 0.5618], ["Hf", 0.1505, 0.7912, 0.3559], ["O", 0.741, 0.9094, 0.4856], ["H", 0.8773, 0.2013, 0.2716], ["H", 0.5157, 0.7638, 0.3316], ["H", 0.0307, 0.3136, 0.2122], ["H", 0.0577, 0.6314, 0.2588], ["H", 0.8447, 0.104, 0.8409], ["H", 0.9828, 0.4266, 0.8632], ["H", 0.6932, 0.991, 0.8509], ["H", 0.7412, 0.6754, 0.9067]]}, "definitions": "The barrier for holes is the channel's valence edge less the insulator's, and that for electrons is the insulator's conduction edge less the channel's. By our own rule, the glass's valence edge passes over one filled level for every 20 anions, which in oxides usually puts it 0.2 to 0.7 eV under the highest, and with nitrogen can put it further. Its conduction edge passes over up to as many empty levels that are spread over fewer than ten atoms.", "run_times": ["r²SCAN and HSE06 on the channel in our DFT code, 2 runs (3 to 12 atoms): 24 to 45 s each on 16 vCPUs (AMD EPYC, Intel Xeon).", "melt, quench and vibrations of the glass with PET-MAD, 6 runs (105 atoms): 2,193 to 2,435 s each on 4 vCPUs (AMD EPYC).", "r²SCAN relaxation of the glass in our DFT code, 6 runs (105 atoms): 224 to 977 s each on 16 vCPUs (AMD EPYC, Intel Xeon).", "levels of the glass in our DFT code, once with HSE06 and twice with dielectric-dependent PBE0, 6 runs (105 atoms): 405 to 776 s each on 16 vCPUs (AMD EPYC, Intel Xeon).", "melt and quench of the film with PET-MAD, 16 runs (132 atoms): 1,550 to 3,351 s each on 4 vCPUs (AMD EPYC).", "relaxation of the sheet on the film with PET-MAD and D3, 16 runs (168 atoms): 387 to 884 s each on 4 vCPUs (AMD EPYC).", "r²SCAN+rVV10 relaxation of the stack in our DFT code, 15 runs (168 atoms): 100 to 203 s each on 16 vCPUs (AMD EPYC, Intel Xeon).", "r²SCAN+rVV10 relaxation of the stack in our DFT code, with no result as it stopped with an error, 2 runs: 233 to 265 s each on 16 vCPUs (AMD EPYC, Intel Xeon)."]}